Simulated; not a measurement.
{"material": "amorphous Sb₁₃Te₃₇S₂₇Se₂₃", "nominal_atomic_percent": {"S": 27.0, "Sb": 13.0, "Se": 23.0, "Te": 37.0}, "how_its_cells_were_made": "A learned potential (a NEP) cooled 6 melts of about 100 atoms (starting temperature 1200 K) at 0.7 K/ps, under 0.3 GPa, and another, PET-MAD, annealed them. VASP, in r²SCAN+rVV10 without spin, then relaxed each glass's atoms and volume at 0 K. The melts were cooled under a load, which was chosen to bring six trial glasses near their measured densities. So fast a quench leaves more disorder than a real glass has, and the composition may really crystallise or unmix.", "cell": "Number 3 of 6. One cell's values scatter about the glass's.", "atoms_in_the_cell": {"S": 27, "Sb": 12, "Se": 23, "Te": 36}, "structure": {"method": "A learned potential's quench, last relaxed in r²SCAN+rVV10 by our DFT code.", "cubic_cell_side_angstrom": 14.53, "positions_angstrom": {"S": [[2.26, 0.48, 4.5], [11.61, 13.38, 2.98], [2.46, 2.74, 1.87], [2.37, 7.86, 12.93], [13.46, 6.79, 3.44], [4.26, 9.45, 1.14], [8.28, 6.26, 6.87], [3.94, 1.73, 7.45], [1.32, 9.79, 5.88], [10.69, 2.26, 4.06], [3.01, 8.02, 2.0], [9.71, 3.36, 0.65], [10.85, 12.09, 6.86], [9.05, 9.06, 11.77], [12.57, 1.57, 0.53], [2.82, 12.02, 13.92], [0.54, 3.13, 7.42], [12.41, 5.18, 13.25], [8.72, 9.28, 5.73], [9.05, 11.67, 1.59], [5.91, 2.47, 10.62], [14.14, 2.68, 4.1], [2.34, 11.58, 5.7], [2.63, 0.59, 12.03], [4.13, 8.26, 10.08], [12.27, 9.62, 4.87], [3.32, 4.24, 9.81]], "Sb": [[5.2, 3.59, 8.38], [10.34, 7.46, 6.13], [7.63, 11.14, 11.27], [12.69, 10.44, 7.19], [11.4, 6.18, 11.22], [2.05, 2.18, 9.12], [6.24, 7.51, 9.23], [0.63, 0.95, 2.7], [10.23, 10.99, 4.74], [10.45, 1.15, 1.8], [1.79, 2.89, 5.27], [11.28, 2.92, 13.41]], "Se": [[11.38, 8.47, 8.36], [0.61, 14.27, 7.52], [5.61, 14.3, 5.49], [9.99, 12.74, 14.44], [10.82, 0.4, 5.34], [2.3, 12.65, 7.64], [12.31, 4.22, 9.69], [5.74, 13.23, 9.83], [13.53, 8.84, 12.49], [6.39, 11.32, 13.92], [1.13, 4.15, 0.81], [6.4, 3.54, 1.73], [9.63, 8.09, 2.75], [0.43, 0.9, 12.22], [0.25, 11.68, 2.28], [8.52, 0.17, 12.43], [10.31, 1.19, 7.59], [1.41, 6.16, 12.0], [7.49, 9.86, 8.75], [1.52, 6.84, 8.24], [5.4, 9.96, 12.21], [4.62, 5.52, 13.99], [0.21, 3.09, 11.45]], "Te": [[10.89, 14.31, 11.41], [7.25, 7.5, 12.18], [10.69, 11.72, 10.49], [2.98, 14.23, 14.31], [13.24, 13.29, 9.12], [1.24, 6.06, 4.21], [4.26, 5.86, 1.96], [7.04, 2.33, 5.33], [6.73, 14.17, 1.64], [13.66, 13.14, 4.13], [9.07, 3.87, 7.28], [2.82, 9.04, 7.89], [14.29, 6.94, 6.4], [3.94, 5.45, 5.77], [12.82, 10.2, 1.57], [8.19, 1.76, 10.37], [7.95, 4.55, 3.49], [3.98, 11.21, 2.75], [11.75, 4.66, 7.25], [12.09, 5.05, 2.41], [5.01, 7.89, 6.29], [0.66, 8.58, 0.01], [8.79, 5.15, 11.45], [5.66, 11.57, 7.96], [2.48, 4.11, 13.14], [7.97, 9.64, 0.76], [5.33, 1.56, 3.23], [7.99, 14.4, 8.33], [0.35, 9.76, 10.5], [0.49, 12.4, 11.04], [11.87, 11.03, 13.62], [6.14, 10.64, 4.34], [5.58, 0.87, 13.94], [7.09, 7.17, 2.64], [10.86, 6.9, 0.81], [7.58, 13.04, 4.51]]}}, "density": {"method": "The volume that VASP's r²SCAN+rVV10 gave after the learned potential's quench.", "known_error": "It was about 4% under the measured density in 32 chalcogenide glasses and films.", "g_per_cm3": 4.73}, "thermal_conductivity": {"method": "Calculated by the harmonic theory of Allen and Feldman, in r²SCAN+rVV10 without spin, by our plane-wave PAW DFT code. That relaxed the cell's atoms again at its volume, to 0.003 eV/Å, and found its force constants by perturbation theory, at 300 eV and Γ. They were interpolated to 4×4×4 wavevectors, with the long-ranged forces of the Born charges. A mode's diffusivity sums its couplings to the others by the heat flux, and we gave that sum's delta function a Gaussian's standard deviation of 0.34 meV, which is four spacings of the lower half of the modes. The modes have Bose–Einstein statistics, and the structure is frozen at every temperature. Anharmonicity, the long free paths of sound waves, any electrons' heat and a film's interfaces are left out.", "known_error": "It usually reads low, and it failed its check on changes. For about 35 chalcogenide glasses and films at room temperature, it gave a median of about 0.75 of the measured value, and 0.6 to 1.15 for eight in ten. Most bulk selenides read about 0.7, as did Ge₂Sb₂Te₅, the best-measured film, while one laboratory's films and two Te-rich glasses mostly read high. It followed the changes among bulk Ge–Ga–Se glasses, but among like tellurides it did worse than assuming none. Other temperatures are unchecked, and many such glasses soften or crystallise below 600 K.", "cautions": ["Some of these results are doubtful; see the notes after them."], "at_300_k_w_per_m_k": 0.147, "along_x_y_and_z_at_300_k_w_per_m_k": [0.133, 0.167, 0.14], "by_temperature_w_per_m_k": {"100 K": 0.135, "150 K": 0.142, "200 K": 0.145, "250 K": 0.146, "300 K": 0.147, "400 K": 0.147, "500 K": 0.148, "600 K": 0.148}, "notes_on_the_results": {"cautions": ["In this cell, some interpolated modes away from Γ are imaginary, and are left out."]}}, "run_times": ["r²SCAN+rVV10 relaxation, perturbation theory with a field and Allen–Feldman sums in our DFT code (98 atoms): 893 s on 16 vCPUs (AMD EPYC)."]}